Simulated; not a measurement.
{"formula": "CdP2", "space_group": "P4_32_12", "property": "point defect", "of": {"defect": "N on P's site", "site": ["P", "8b", 0.0202, 0.0231, 0.626]}, "method": {"name": "r²SCAN supercell at one k-point, searched from several starting structures in PBEsol, corrected for its size, and set against HSE06's band edges", "program": "VASP 6.6.1, with our DFT code for the band edges and the permittivity, and pydefect 0.10.1 for the correction", "known_error": "This sort of defect wasn't checked systematically, but donors' levels deeper than 0.1 eV were 0.4 eV from measured ones on average, and anion vacancies' 0.6 eV; formation energies were 0.5 eV off for Schottky and Frenkel pairs, nearly all in halides, and a like calculation of neutral oxygen vacancies was 0.8 eV off."}, "notes": ["N₂ is taken as no richer than at 1000 K and 1 bar, and all else is at 0 K.", "The remaining notes are on the crystal's structure and ground state.", "The gap in r²SCAN is typically 20 to 30% too narrow, by our tests."], "caution": "Some of these results are doubtful; see the notes after them.", "structure": {"cell": {"a": 5.317, "c": 19.838}, "sites": [["Cd", "8b", 0.1264, 0.3477, 0.2016], ["P", "8b", 0.0202, 0.0231, 0.626], ["P", "8b", 0.1925, 0.7147, 0.4348]], "relaxed_in": "r²SCAN", "starting_structure": "a calculated one from the Materials Project"}, "values": {"host_band_gap_eV": 2.14, "stable_charges": [1, 0], "transition_levels": [{"charges": "+1/0", "above_valence_band_eV": 0.12, "below_conduction_band_eV": 2.03}], "formation_energy_with_fermi_level_at_valence_band_top_eV": {"+1": 1.69, "0": 1.8, "-1": 4.05, "-2": 6.16}, "formation_energy_with_fermi_level_in_mid_gap_eV": 1.8, "growth_for_these_energies": {"favours_the_defect": "most", "chemical_potentials_from_elements_at_0_K_eV": {"N": -1.03, "P": -0.27}, "in_equilibrium_with": ["N₂ gas at 1000 K and 1 bar", "solid Cd₃P₂ from the Materials Project"]}, "unpaired_electrons": {"+1": 1, "0": 0}}, "ground_state": {"method": "r²SCAN", "program": "our DFT code", "energy_above_hull_meV_per_atom": 0, "magnetic_order": "none"}, "notes_on_the_results": {"notes": ["Charges from +2 to −2 were calculated, in a supercell of 96 atoms whose images lie 10.6 Å apart. There, at one mean-value k-point, away from Γ, VASP relaxed 17 defect structures with PBEsol, and then, with r²SCAN, the best at each charge that the defect held. A relaxation stops, often at its first step in the second functional, once it is predicted to gain under 4 meV more in the first or 8 meV in the second, and that gain is counted. One that runs out of steps may have up to 50 meV left. The size correction (after Kumagai and Oba) uses a static permittivity of 10.4 to 10.8 by axis. Of two sites it is on the one that is lowest at a charge of 0, by 0.16 eV in PBEsol. Its other charges were started only there, and on another site its levels may differ.", "Aligned by the mean electrostatic potential, HSE06's valence-band top lies 0.28 eV below r²SCAN's, and its conduction-band bottom 0.20 eV above r²SCAN's, whose gap is 1.67 eV with the supercell's settings. Unless it is said below, a deep level stays put while those edges move, so its depth changes by that edge's shift.", "No negative state was found to be stable in the gap (though the crossing (0/−2) lies only 0.04 eV inside the conduction band).", "At a charge of 0, it has 2 P at 1.74 to 1.78 Å and 2 Cd at 2.47 to 2.51 Å, where P had 2 P at 2.17 to 2.22 Å and 2 Cd at 2.60 Å. At a charge of +1, with one unpaired electron and 49% of the atoms' spin on one N and one P, it has 2 P at 1.70 Å and 1 Cd at 2.43 Å, where P had 2 P at 2.17 to 2.22 Å and 2 Cd at 2.60 Å (of which 1 Cd is now 3.55 Å away), and lies 0.6 Å off the site.", "At a charge of −2 it or the atoms near it can rearrange, but the best such structure that was found misses being stable by 0.07 eV where it comes nearest: it has 1 P at 1.62 Å and 2 Cd at 2.20 Å, where P had 2 P at 2.17 to 2.22 Å and 2 Cd at 2.60 Å (of which 1 P is now 3.01 Å away), and lies 0.9 Å off the site.", "With the Fermi level at the valence-band top, the formation energy is 2.83 eV at a charge of +2. By these runs that charge is never stable, and in a larger cell the defect may not keep it.", "At a charge of −1, where it isn't stable, the last carriers may be the band's own, which only so small a cell holds near the defect. The level (+1/0) lies inside r²SCAN's own valence band, and would leave the gap if it moved with that edge to HSE06's. An electron that might trap itself beside it wasn't sought. Only the nearest neighbours are listed, so longer bonds may be left out."]}, "run_times": {"this_property": ["Our DFT code, r²SCAN single point (24 atoms, 18 k-points): 18 s on 4 vCPUs (AMD EPYC).", "Our DFT code, HSE06 single point with band energies (24 atoms, 18 k-points, bands at 4 k-points): 2.9 min on 16 vCPUs (AMD EPYC).", "Our DFT code, r²SCAN single point with band energies (24 atoms, 36 k-points, bands at 4 k-points): 22 s on 4 vCPUs (AMD EPYC).", "Our DFT code, r²SCAN DFPT Γ-point phonons, permittivity and Born charges with their ground state (24 atoms, 32 k-points, further k-points of its own for the field's response): 2.2 min on 16 vCPUs (AMD EPYC).", "pydefect, finite-size charge corrections, 18 runs: 2 to 3 s each on 4 vCPUs (AMD EPYC), summing to 47 s.", "Its runs, timed or not, include those on the perfect crystal, and any on an element, but not those behind its hull of competing phases."]}}